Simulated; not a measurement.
{"film": "Mo3Si", "face": "Mo₃Si(110)", "precursor": "MoH2Cp2", "co_reactants": ["SiH2I2"], "abbreviations": {"CpH": "cyclopentadiene, C5H6", "Cp": "cyclopentadienyl, C5H5"}, "about": "A calculated cycle of thermal atomic layer deposition (ALD), in growth on one face of the film itself, so it says nothing of nucleation on another material. Its values are calculated, and use a measurement only where they say so. The precursor and the process may never have been tried, and volatility wasn't calculated. * marks an adsorbed species, (g) a gas and (s) a solid. Formulas show which atoms are joined, and no multiple bonds.", "caveat": "In rev-vdW-DF2's tests of this slab with Cl, CO and an adatom, a finer k-mesh than the energies' moved an energy of adsorption by up to 0.008 eV (0.5%), a wider cell (where the site was the same) by 0.005 eV (0.3%), and more held layers by 0.05 eV (3.1%), where the percentages are of those energies' mean size.", "series": ["Thermal ALD on Mo₃Si(110) with SiH2I2, in which the metal's precursor changes", "Thermal ALD on Mo₃Si(110) from MoH2Cp2, in which the co-reactant changes", "Thermal ALD from MoH2Cp2 and SiH2I2, in which the film or its face changes"], "conditions": "MoH2Cp2 at 10 Pa for 2 s, then SiH2I2 at 100 Pa for 10 s, each followed by 5 s in vacuum.", "method": {"slab": "The slab was cut from the crystal at rev-vdW-DF2's lattice (a = 4.891 Å), and is 6.7 Å thick, with its lowest 44% of atoms held and Si outermost. In rev-vdW-DF2 it had the lowest surface energy of 15 endings of 5 low-index faces that aren't polar, each in its smallest cell, at chemical potentials midway between those of the film's equilibria with its two neighbouring solids.", "dft": "Plane-wave PAW DFT in our DFT code. Each adsorbed fragment and each step was calculated alone on a slab about 11 to 14 Å wide. Learned potentials proposed poses and paths, and rev-vdW-DF2 gave the structures and the adsorbates' harmonic vibrations. r²SCAN+rVV10, optB88-vdW and RPBE are single points on those. optB88-vdW is close kin to rev-vdW-DF2, so their agreement shows little. RPBE has no dispersion, and can leave a molecule unbound on those structures, which acts as a false barrier to its landing, so its kinetics means little for bulky precursors.", "network": "The steps were listed by rule: the loss of each ligand, the scissions of small fragments, chosen transfers of H and of ligands, and the ways to volatile products. A step outside that list may be faster. A metal complex or silane that any of our cycles doses is taken only in the pose in which it lands, even where a step makes it on the face. Some have a form that is lower by 0.2 to about 2 eV, so such a step can be far too slow. A larger ligand breaks down only by the one or two routes that a rough search with the learned potential PET-MAD found easiest, and takes H in one order. That choice matters: for one Ru precursor, adding other cycles' carbon fragments cut the growth 7 to 600 times, and the precursor's own deposition thousands of times.", "rates": "Harmonic transition-state theory, on the adsorbates' own modes less a saddle's lowest, with those under 50 cm⁻¹ raised to that, and ideal gases with their full entropy. There's no tunnelling, and equivalent paths count once. Diffusion and a molecule's landing in its adsorbed state are assumed to have no barrier. An atom joins or leaves a solid, with no barrier, as a bare adatom. On a flat face a lone one usually lies well above the solid, so the last ligand may leave more easily at a real step or island. A metal atom can also do so with one of the face's O, as at a kink, and in a further run with one halogen. Either can give etching, which may or may not be real. Where DFT's layers of a compound film's own elements, or of Al or Zn, gather into islands, atoms also pass straight between those and the solids, which can speed etching as well as growth, though a step's values are a lone adatom's. Other atoms first have to leave theirs.", "simulation": "Our own mean-field rate equations, with 15 sites a nm² and nothing fitted to measurements, ran from the clean face for up to 100 cycles. Residues can go on building up for thousands, so even a growth that isn't marked as still changing may later fall, or stop. By-products never return, one with a metal, Si or B but no C or H leaves no faster than its vapour pressure in that functional allows (where it isn't also a reactant, and the calculated solids and 100 Pa of O2 can make it up; RPBE's is often many powers of ten above the others', and can give false etching), and the face keeps its structure. In a cycle, residues stay on top and block the face, and a solid that their chemical potentials favour is only noted. The precursor was also run by itself, on the steps that all its cycles on this face share, and once more with its metal's carbides, nitrides, oxides and phosphides free to grow and one atomic layer of the film within reach. Any carbon of its own can also become graphite, with no barrier, in a third such run, and in no other. In those three its own O, and its N except on a nitride, are crowded as its other fragments are. No other solid has a surface of its own, so the model can miss the growth of an oxide that ends a real window. The cycles ended sooner only where they repeated exactly, or were very slow to integrate. Any others are marked as still changing if their deposit varied by over 5% plus 0.005 atoms a nm² in the last 30, unless they swing. A swing's mean can depend on the time steps. The metal and each calculated compound of the film's two elements can grow, with no barrier to nucleation or to mixing, though a bare metal atom reaches a compound only through its pure solid, and one atomic layer of the earlier film can react in each cycle, or in the whole of a reactant's run by itself. Many windows rest on that depth. Si or B that nothing takes up stays adsorbed, so its dose limits itself by assumption. Bare foreign adatoms that are under 1e-20 a site name no solid, unless the face also holds islands of them, or bare carbon chains.", "crowding": "A fragment's binding weakens as in DFT's layers of it, or of one with the same two or more atoms other than H, and steeply beyond the densest, which a small cell can make too sharp for a large ligand. Any other, and NH3, is raised by the layer's spreading pressure times its van der Waals footprint, and if it's volatile by at most its binding. Any attraction in DFT's layers is left out, unless single atoms gather into islands. A gas with a calculated vapour pressure counts as volatile above 1e-4 Pa, a sharp switch that can itself start or stop the growth. Only this cycle's own layers lend their curves, so another cycle on this face may crowd the same fragment differently. A molecule that may lie on top of the layer takes almost no room, so one that evaporates slowly can pile up past a layer. A metal complex's saddle is raised as its reactants are, and any other by the mean of its two sides. There are no hydrogen bonds between unlike species, so NH3 and H2O are hindered too much. In 5678 of our rev-vdW-DF2 calculations of a fragment or a saddle in a layer of another, made after this rule was chosen, the mean rise was 0.52 eV, and 0.80 eV by this rule, whose mean error was 0.50 eV (77% of the rises' mean size). 40% of those layers were of O, CO, Cl or F, and 75% on pure metals. A full layer can jam, since a step's products need their whole size in it, which can give a false lack of growth. Growth can be very sensitive to those sizes: making one residue 7% smaller cut one cycle's a hundredfold, and giving fragments that differ only in H their own sizes, in place of one, moved some onsets by over 200 K, in several functionals alike. The model also assumes that H crowds only H, that bare metal atoms crowd only each other, that a co-reactant's own O, N, halogen, Si, B, Al or Zn species crowd only each other (but for O beside a halide or oxide precursor), and that all the rest crowd each other. In DFT's layers those groups do crowd each other. The assumption stands in for a real layer's defects and for reactions on top of it, so the groups' amounts can add up to more than a real face holds. One further run has a single group. Where a layer was calculated in two cells, and its lone fragment binds more strongly in the wider one than in the narrower, that gain is left out, as is any smaller repulsion."}, "checks_against_measurements": ["This model missed our pass mark against published processes (70% of each outcome right, and temperatures within 50 K, better than guessing their median and 75% in order). So did an earlier version, whose cases guided its changes. It ran at its own doses, on flat faces, and is fitted to no case, but wasn't built blind to any. Growth counted, self-limited or not, at any temperature that the paper tried, unless one foreign solid stayed favoured. The figures are rev-vdW-DF2's. Its new cases are too few for a pass. Of 6 processes that grew the metal, it grew it in 3, but all of those are just old cases with one more dose. In 6 that grew an oxide or a nitride, it grew no metal, but nothing else either. For 7 precursors, its temperatures of decomposition were a mean 219 K from the published ones (42% of the absolute temperature; +162 K with its sign), or 120 K (23%; +40 K) if their carbon can become graphite, against 85 K for guessing their median. Many of the published ones are only upper bounds, and one is disputed. On the old cases, which are no test of the changes, it grew the metal in 19 of the 24 that did (RPBE in 4, and rev-vdW-DF2 in 2 if every adsorbate crowds every other), and wrongly in 3 of the 11 that didn't. It was off by 78 K (16%; +58 K) in 18 lowest reported temperatures of growth, against 47 K for guessing, and by 267 K (50%; +255 K) in 8 of decomposition, or 126 K (24%; +37 K) with graphite, against 86 K. Temperatures outside 50 to 650 °C count as those ends, and without graphite 9 of the 15 precursors didn't decompose below 650 °C. Most of the processes that grew the metal burn the ligands of Ru, Rh or Ir, and none confirms the model's growth from a chloride, or of a silicide or an aluminide.", "Against the tabulated enthalpies of 26 whole reactions of 12 precursors (halides, carbonyls and RuO₄), for each molecule of precursor, the mean absolute error was 1.57 eV (47% of the mean size) in rev-vdW-DF2, 1.59 (47%) in r²SCAN+rVV10, 1.94 (57%) in optB88-vdW and 1.76 (52%) in RPBE. Every one was too far uphill in every method, so the methods' spread doesn't show this error. VASP repeated three of them in all but RPBE, and was a further 0.05 to 0.36 eV uphill (2% to 13% of the error). In rev-vdW-DF2, 93 differences between them of over 0.3 eV (5.1 on average) were 15% off, and 95% had the right sign. So rev-vdW-DF2 missed our pass mark (0.5 eV and 15%). For 3 that burn two precursors' ligands, the mean absolute error was 5.53 eV (8.9% of the mean size) in rev-vdW-DF2, 4.46 (7.1%) in r²SCAN+rVV10, 5.67 (9.1%) in optB88-vdW and 4.88 (7.8%) in RPBE. So rev-vdW-DF2 missed our pass mark (the same).", "Against 15 barriers of small molecules on Ru, Rh, Ir and NiAl, derived from measurements (three are those of functionals that match molecular beams, one of them RPBE), the mean absolute error was 0.41 eV (46% of the mean size) in rev-vdW-DF2, 0.50 (55%) in r²SCAN+rVV10, 0.35 (39%) in optB88-vdW and 0.16 (18%) in RPBE. On average rev-vdW-DF2 put the 7 from the gas 0.56 eV (77%) too low, the 5 splittings on the surface 0.29 eV (31%) too low and the 3 recombinations 0.28 eV (22%) too high. In rev-vdW-DF2, 29 differences between them of over 0.2 eV (0.87 on average) were 58% off, and 86% had the right sign. So rev-vdW-DF2 missed our pass mark (0.2 eV and 25%, with differences under 50% off and 85% right in sign). RPBE met it. Trends between faces are barely tested. No measured case had a halogen, a precursor or a large ligand, or was on Mo or a silicide.", "Against 9 binding energies of H, O and small molecules on Ru, Rh and Ir, derived from measurements, the mean absolute error was 0.33 eV (29% of the mean size) in rev-vdW-DF2, 0.49 (43%) in r²SCAN+rVV10, 0.33 (29%) in optB88-vdW and 0.29 (25%) in RPBE. In rev-vdW-DF2, all of them were too strong. RPBE's error is mostly that of NH₃ and two alkanes, which it binds too weakly or not at all. In rev-vdW-DF2, 7 differences between them of over 0.2 eV (0.61 on average) were 25% off, and 100% had the right sign. So rev-vdW-DF2 missed our pass mark (0.2 eV and 25%, with differences under 50% off and 85% right in sign). Trends between faces are barely tested. No measured case had a halogen, a precursor or a large ligand, or was on Mo or a compound."], "this_network": {"fragments": 83, "steps": {"with a saddle": 109, "with no saddle on their lowest proposed path": 2, "with an estimated top": 5, "dropped, since a fragment of theirs falls apart by itself": 1}, "layers": 13}, "how_steps_are_given": "Each functional's list is the reaction energy and the barrier (electronic, in eV), and log10 of the rate constant per second at 200, 300 and 400 °C. All are for the bare face, and count from reactants that lie apart, so crowding changes them. A rate is the constant times each reactant's coverage, and a landing's is for one site at its dose's pressure. The bonds and the prefactor are rev-vdW-DF2's, and the prefactor goes with the electronic barrier at 300 °C. The lists of fastest steps rank only scissions, chosen transfers and desorption, and not additions or most other reverse steps, which may be faster.", "cycle": {"simulation": "rev-vdW-DF2's at 500 °C", "outcome": "self-limited growth, off the film's composition, with solid C favoured", "its last cycle's balance for each Mo atom, to two figures, without traces but with side reactions, which an endless supply of gas can make huge": "MoH2Cp2(g) + 2500 SiH2I2(g) → MoSi2(s) + 2500 SiI2(g) + 5 C2H2(g) + 2500 H2(g) + 0.9 I2(g) + 0.057 HI(g) + 2.1 I(g)", "route": "One closed route along that cycle's net flows, for one unit of MoSi2. Others run beside it, so its net reaction needn't be the balance.", "net": {"reaction": "MoH2Cp2(g) + 3 SiH2I2(g) → MoSi2(s) + SiI2(g) + 5 C2H2(g) + 4 H2(g) + 4 I(g)", "electronic energy, and free energy at 200, 300 and 400 °C with each gas at 1 bar, in eV": {"rev-vdW-DF2": [17.34, 10.38, 9.06, 7.72], "r²SCAN+rVV10": [18.3, 11.34, 10.02, 8.68], "optB88-vdW": [17.28, 10.32, 8.99, 7.66], "RPBE": [15.95, 9.0, 7.67, 6.33]}, "agreement": "The functionals agree on the sign at 300 °C, where they differ by up to 2.35 eV, or 26% of its mean size.", "by_other_methods": {"about": "Enthalpy at 298 K, partly from measurement. The gases and the solid's free atoms are in each method, in Gaussians, with rev-vdW-DF2's vibrations. The atoms condense by their elements' measured enthalpies of sublimation (CRC Handbook, 2000), and a compound forms from its elements in rev-vdW-DF2. It has no spin–orbit coupling, whose lowering of a heavy atom would put deposition further downhill. No rate or simulation uses it. Against the tabulated enthalpies of 12 reductions of gaseous halides and oxides by H₂, the mean absolute error was 0.46 eV (20% of the mean size) in ωB97M-V, 0.55 (23%) in ωB97M(2) and 0.35 (15%) in CCSD(T). So ωB97M-V missed our pass mark (0.5 eV and 15%). On the 26 reactions by which the slabs' methods were checked, the mean absolute error was 0.72 eV (21% of the mean size) in ωB97M-V, 0.85 (25%) in ωB97M(2) and 0.32 (9.4%) in CCSD(T). On the 3 that burn ligands, the mean absolute error was 1.68 eV (2.7% of the mean size) in ωB97M-V, 1.68 (2.7%) in ωB97M(2) and 0.32 (2.1%) in CCSD(T) (on the 1 that gave a value). No scored case had Rh or Ir.", "enthalpy_at_25_°C_eV": {"CCSD(T)": 15.54, "ωB97M-V": 15.56, "ωB97M(2)": 16.38}}}, "doses": [{"dose": "MoH2Cp2", "sum": "MoH2Cp2(g) → Mo(cyclo[CCHCHCHCH])* + 4 H2(g) + 5/2 C2*", "steps": [{"step": "MoH2Cp2(g) → MoH2Cp2*", "rev-vdW-DF2": [-1.43, 0.0, 3.7, 3.7, 3.7], "r²SCAN+rVV10": [-1.45, 0.0, 3.7, 3.7, 3.7], "optB88-vdW": [-1.45, 0.0, 3.7, 3.7, 3.7], "RPBE": [0.24, 0.24, -3.6, -3.1, -2.7]}, {"step": "MoH2Cp2* → MoH2(Cp)* + (Cp)*", "note": "Its top isn't a converged saddle, but is held where a learned potential's was.", "rev-vdW-DF2": [-1.2, 0.0, 13.0, 13.1, 13.1], "r²SCAN+rVV10": [-1.25, 0.0, 13.0, 13.1, 13.1], "optB88-vdW": [-1.15, 0.0, 13.0, 13.1, 13.1], "RPBE": [-1.25, 0.0, 13.0, 13.1, 13.1], "log10_prefactor": 13.1}, {"step": "MoH2(Cp)* → MoH(Cp)* + H*", "rev-vdW-DF2": [-0.06, 0.14, 11.7, 11.9, 12.1], "r²SCAN+rVV10": [-0.11, 0.16, 11.4, 11.7, 11.9], "optB88-vdW": [-0.02, 0.12, 11.9, 12.1, 12.2], "RPBE": [-0.04, 0.14, 11.7, 11.9, 12.1], "bonds_at_the_saddle": "Mo–H 2.50 Å", "log10_prefactor": 13.1}, {"step": "MoH(Cp)* → Mo(Cp)* + H*", "rev-vdW-DF2": [0.12, 0.38, 9.4, 10.1, 10.6], "r²SCAN+rVV10": [0.14, 0.43, 8.9, 9.7, 10.2], "optB88-vdW": [0.17, 0.36, 9.6, 10.3, 10.7], "RPBE": [0.15, 0.43, 8.9, 9.7, 10.2], "bonds_at_the_saddle": "Mo–H 2.57 Å", "log10_prefactor": 13.5}, {"step": "Mo(Cp)* → Mo(cyclo[CCHCHCHCH])* + H*", "rev-vdW-DF2": [0.55, 1.63, -3.8, -1.0, 0.9], "r²SCAN+rVV10": [0.53, 1.7, -4.6, -1.7, 0.4], "optB88-vdW": [0.63, 1.7, -4.5, -1.6, 0.4], "RPBE": [0.82, 1.82, -5.8, -2.7, -0.5], "bonds_at_the_saddle": "C–H 1.66 Å", "log10_prefactor": 13.3}, {"step": "(Cp)* → cyclo[CCHCHCHCH]* + H*", "rev-vdW-DF2": [0.0, 0.96, 4.1, 5.6, 6.7], "r²SCAN+rVV10": [0.02, 1.03, 3.4, 5.0, 6.2], "optB88-vdW": [0.1, 1.05, 3.2, 4.8, 6.0], "RPBE": [0.26, 1.08, 2.8, 4.6, 5.8], "bonds_at_the_saddle": "C–H 1.71 Å", "log10_prefactor": 14.1}, {"step": "cyclo[CCHCHCHCH]* → cyclo[CCCHCHCH]* + H*", "rev-vdW-DF2": [0.49, 1.02, 3.8, 5.5, 6.7], "r²SCAN+rVV10": [0.45, 1.04, 3.6, 5.3, 6.5], "optB88-vdW": [0.56, 1.08, 3.1, 4.9, 6.2], "RPBE": [0.44, 0.99, 4.1, 5.7, 6.9], "bonds_at_the_saddle": "C–H 1.60 Å", "log10_prefactor": 14.4}, {"step": "cyclo[CCCHCHCH]* → CCHCHCHC*", "rev-vdW-DF2": [0.19, 1.06, 2.3, 4.2, 5.6], "r²SCAN+rVV10": [0.29, 1.19, 1.0, 3.1, 4.6], "optB88-vdW": [0.17, 1.06, 2.4, 4.3, 5.6], "RPBE": [0.34, 1.11, 1.9, 3.8, 5.2], "bonds_at_the_saddle": "C–C 2.14 Å", "log10_prefactor": 13.6}, {"step": "CCHCHCHC* → CHCHC* + CHC*", "rev-vdW-DF2": [-0.06, 1.21, 0.4, 2.5, 4.0], "r²SCAN+rVV10": [-0.15, 1.17, 0.9, 2.9, 4.4], "optB88-vdW": [0.03, 1.3, -0.5, 1.8, 3.4], "RPBE": [0.22, 1.43, -1.9, 0.6, 2.4], "bonds_at_the_saddle": "C–C 2.14 Å", "log10_prefactor": 13.2}, {"step": "CHCHC* → CHC* + CH*", "rev-vdW-DF2": [0.94, 1.69, -3.6, -0.6, 1.5], "r²SCAN+rVV10": [1.03, 1.84, -5.2, -1.9, 0.4], "optB88-vdW": [0.99, 1.7, -3.8, -0.7, 1.4], "RPBE": [1.08, 1.73, -4.1, -1.0, 1.2], "bonds_at_the_saddle": "C–C 2.08 Å", "log10_prefactor": 14.2}, {"step": "CHC* → C2* + H*", "times": "2", "rev-vdW-DF2": [0.51, 0.95, 4.4, 6.0, 7.1], "r²SCAN+rVV10": [0.48, 0.99, 4.0, 5.6, 6.8], "optB88-vdW": [0.56, 0.98, 4.1, 5.7, 6.9], "RPBE": [0.61, 1.02, 3.7, 5.4, 6.6], "bonds_at_the_saddle": "C–H 1.53 Å", "log10_prefactor": 14.3}, {"step": "CH* → C* + H*", "rev-vdW-DF2": [1.02, 1.3, 0.4, 2.7, 4.3], "r²SCAN+rVV10": [1.06, 1.41, -0.7, 1.7, 3.4], "optB88-vdW": [1.1, 1.34, 0.0, 2.3, 3.9], "RPBE": [1.14, 1.41, -0.7, 1.8, 3.5], "bonds_at_the_saddle": "C–H 1.61 Å", "log10_prefactor": 14.1}, {"step": "2 C* → C2*", "times": "1/2", "rev-vdW-DF2": [-1.4, 0.31, 9.8, 10.4, 10.8], "r²SCAN+rVV10": [-1.55, 0.33, 9.6, 10.2, 10.6], "optB88-vdW": [-1.43, 0.35, 9.4, 10.0, 10.5], "RPBE": [-1.37, 0.29, 10.0, 10.5, 10.9], "bonds_at_the_saddle": "C–C 2.10 Å", "log10_prefactor": 13.1}, {"step": "2 H* → H2*", "times": "4", "rev-vdW-DF2": [-0.2, 0.04, 13.0, 13.1, 13.1], "r²SCAN+rVV10": [-0.16, 0.1, 13.0, 13.1, 13.1], "optB88-vdW": [-0.27, 0.0, 13.0, 13.1, 13.1], "RPBE": [-0.3, 0.0, 13.0, 13.1, 13.1], "bonds_at_the_saddle": "H–H 1.39 Å", "log10_prefactor": 13.4}, {"step": "H2* → H2(g)", "times": "4", "rev-vdW-DF2": [0.38, 0.38, 11.6, 12.2, 12.5], "r²SCAN+rVV10": [0.45, 0.45, 10.9, 11.5, 12.0], "optB88-vdW": [0.32, 0.32, 12.2, 12.6, 12.9], "RPBE": [0.16, 0.16, 13.0, 13.1, 13.1], "log10_prefactor": 15.5}]}, {"dose": "SiH2I2", "sum": "Mo(cyclo[CCHCHCHCH])* + 3 SiH2I2(g) + 5/2 C2* → MoSi2(s) + SiI2(g) + 5 C2H2(g) + 4 I(g)", "steps": [{"step": "Mo(cyclo[CCHCHCHCH])* → Mo* + cyclo[CCHCHCHCH]*", "rev-vdW-DF2": [1.59, 2.49, -12.3, -7.7, -4.5], "r²SCAN+rVV10": [1.78, 2.69, -14.4, -9.4, -6.0], "optB88-vdW": [1.55, 2.39, -11.2, -6.8, -3.7], "RPBE": [1.67, 2.42, -11.5, -7.1, -3.9], "bonds_at_the_saddle": "Mo–C 2.82 Å", "log10_prefactor": 14.2}, {"step": "cyclo[CCHCHCHCH]* → cyclo[CCCHCHCH]* + H*", "values": "as above"}, {"step": "cyclo[CCCHCHCH]* → CCHCHCHC*", "values": "as above"}, {"step": "CCHCHCHC* → CHCHC* + CHC*", "values": "as above"}, {"step": "SiH2I2(g) → SiH2I2*", "times": "3", "rev-vdW-DF2": [-1.87, 0.0, 4.7, 4.6, 4.6], "r²SCAN+rVV10": [-1.96, 0.0, 4.7, 4.6, 4.6], "optB88-vdW": [-1.75, 0.0, 4.7, 4.6, 4.6], "RPBE": [-0.91, 0.0, 4.7, 4.6, 4.6]}, {"step": "SiH2I2* → SiHI2* + H*, with no saddle by assumption", "times": "3", "note": "Many starts of SiH2I2* fell apart as they relaxed on the learned potential PET-MAD, so the simulation lets it split and rejoin with no saddle, beside any path that has one. DFT didn't test that.", "reaction_energy_eV": {"rev-vdW-DF2": -0.21, "r²SCAN+rVV10": -0.08, "optB88-vdW": -0.24, "RPBE": 0.09}}, {"step": "CHCHC* → CHC* + CH*", "values": "as above"}, {"step": "SiHI2* → SiI2* + H*", "rev-vdW-DF2": [0.18, 0.62, 6.8, 7.9, 8.6], "r²SCAN+rVV10": [0.27, 0.54, 7.6, 8.6, 9.2], "optB88-vdW": [0.28, 0.69, 6.1, 7.3, 8.1], "RPBE": [0.33, 0.47, 8.4, 9.2, 9.8], "bonds_at_the_saddle": "Si–H 1.85 Å", "log10_prefactor": 13.4}, {"step": "SiHI2* → SiHI* + I*", "times": "2", "rev-vdW-DF2": [-0.04, 0.2, 10.7, 11.1, 11.3], "r²SCAN+rVV10": [-0.07, 0.22, 10.5, 10.9, 11.2], "optB88-vdW": [-0.02, 0.21, 10.6, 11.0, 11.3], "RPBE": [-0.07, 0.23, 10.4, 10.8, 11.1], "bonds_at_the_saddle": "Si–I 3.30 Å", "log10_prefactor": 12.8}, {"step": "SiI2* → SiI2(g)", "rev-vdW-DF2": [2.97, 2.97, -13.6, -8.3, -4.6], "r²SCAN+rVV10": [3.07, 3.07, -14.8, -9.3, -5.4], "optB88-vdW": [2.9, 2.9, -12.9, -7.7, -4.1], "RPBE": [1.82, 1.82, -1.4, 1.8, 4.0], "log10_prefactor": 17.8}, {"step": "SiHI* → SiH* + I*", "times": "2", "rev-vdW-DF2": [-0.19, 0.06, 12.1, 12.2, 12.3], "r²SCAN+rVV10": [-0.25, 0.09, 11.9, 12.0, 12.1], "optB88-vdW": [-0.15, 0.08, 12.0, 12.1, 12.2], "RPBE": [-0.19, 0.08, 12.0, 12.1, 12.2], "bonds_at_the_saddle": "Si–I 2.92 Å", "log10_prefactor": 12.8}, {"step": "SiH* → Si* + H*", "times": "2", "rev-vdW-DF2": [0.02, 0.29, 10.3, 10.8, 11.1], "r²SCAN+rVV10": [0.04, 0.39, 9.2, 9.9, 10.3], "optB88-vdW": [0.14, 0.35, 9.6, 10.2, 10.6], "RPBE": [0.16, 0.37, 9.5, 10.1, 10.5], "bonds_at_the_saddle": "Si–H 1.86 Å", "log10_prefactor": 13.3}, {"step": "CH* → C* + H*", "values": "as above"}, {"step": "2 C* → C2*", "times": "1/2", "values": "as above"}, {"step": "C2* + H* → CHC*", "times": "3", "rev-vdW-DF2": [-0.51, 0.44, 8.7, 9.5, 10.1], "r²SCAN+rVV10": [-0.48, 0.51, 7.9, 8.9, 9.5], "optB88-vdW": [-0.56, 0.42, 8.9, 9.6, 10.2], "RPBE": [-0.61, 0.41, 9.1, 9.8, 10.3], "bonds_at_the_saddle": "C–H 1.53 Å", "log10_prefactor": 13.4}, {"step": "CHC* + H* → C2H2*", "times": "5", "rev-vdW-DF2": [-0.52, 0.27, 10.6, 11.1, 11.4], "r²SCAN+rVV10": [-0.54, 0.34, 9.9, 10.5, 10.9], "optB88-vdW": [-0.61, 0.26, 10.8, 11.2, 11.5], "RPBE": [-0.75, 0.27, 10.6, 11.1, 11.5], "bonds_at_the_saddle": "C–H 1.64 Å", "log10_prefactor": 13.5}, {"step": "C2H2* → C2H2(g)", "times": "5", "rev-vdW-DF2": [2.3, 2.3, -6.9, -2.8, 0.1], "r²SCAN+rVV10": [2.41, 2.41, -8.1, -3.8, -0.7], "optB88-vdW": [2.2, 2.2, -5.9, -1.9, 0.9], "RPBE": [1.65, 1.65, 0.0, 3.0, 5.0], "log10_prefactor": 17.4}, {"step": "I* → I(g)", "times": "4", "rev-vdW-DF2": [2.56, 2.56, -13.0, -8.3, -5.0], "r²SCAN+rVV10": [2.55, 2.55, -12.9, -8.3, -5.0], "optB88-vdW": [2.55, 2.55, -12.9, -8.2, -4.9], "RPBE": [2.02, 2.02, -7.3, -3.6, -1.0], "log10_prefactor": 14.2}, {"step": "Mo* → Mo(s)", "reaction_energy_eV": {"rev-vdW-DF2": -1.19, "r²SCAN+rVV10": -1.27, "optB88-vdW": -1.19, "RPBE": -1.09}}, {"step": "1/2 Mo(s) + Si* → 1/2 MoSi2(s)", "times": "2", "reaction_energy_eV": {"rev-vdW-DF2": -0.33, "r²SCAN+rVV10": -0.4, "optB88-vdW": -0.3, "RPBE": -0.4}}]}]}, "competing_reactions": {"fastest_steps_of_each_reactant_and_ligand": {"MoH2Cp2*": [{"step": "MoH2Cp2* → MoH2(Cp)* + (Cp)*", "values": "as above"}, {"step": "MoH2Cp2* → MoH2(cyclo[CCHCHCHCH])(Cp)* + H*", "rev-vdW-DF2": [-1.09, 0.2, 12.1, 12.3, 12.5], "r²SCAN+rVV10": [-1.18, 0.2, 12.1, 12.3, 12.5], "optB88-vdW": [-1.03, 0.3, 11.1, 11.5, 11.7], "RPBE": [-0.96, 0.29, 11.1, 11.5, 11.8], "bonds_at_the_saddle": "C–H 1.33 Å", "log10_prefactor": 14.1}, {"step": "MoH2Cp2* + H* → MoHCp2* + H2*", "rev-vdW-DF2": [-0.3, 0.24, 11.3, 11.7, 12.0], "r²SCAN+rVV10": [-0.38, 0.27, 11.0, 11.4, 11.8], "optB88-vdW": [-0.31, 0.22, 11.5, 11.9, 12.1], "RPBE": [-0.35, 0.2, 11.7, 12.0, 12.3], "bonds_at_the_saddle": "Mo–H 2.02 Å, H–H 1.26 Å", "log10_prefactor": 13.8}, {"step": "MoH2Cp2* → MoH2Cp2(g)", "rev-vdW-DF2": [1.43, 1.43, 2.5, 5.2, 7.0], "r²SCAN+rVV10": [1.45, 1.45, 2.3, 5.0, 6.8], "optB88-vdW": [1.45, 1.45, 2.3, 5.0, 6.9], "RPBE": [-0.24, 0.0, 13.0, 13.1, 13.1], "log10_prefactor": 17.8}], "SiH2I2*": [{"step": "SiH2I2* → SiHI2* + H*, with no saddle by assumption", "values": "as above"}, {"step": "SiH2I2* → SiHI2* + H*", "rev-vdW-DF2": [-0.21, 0.1, 12.4, 12.6, 12.7], "r²SCAN+rVV10": [-0.08, 0.14, 12.0, 12.2, 12.4], "optB88-vdW": [-0.24, 0.1, 12.4, 12.6, 12.7], "RPBE": [0.09, 0.1, 12.1, 12.4, 12.6], "bonds_at_the_saddle": "Si–H 2.18 Å", "log10_prefactor": 13.5}, {"step": "SiH2I2* → SiH2I* + I*", "rev-vdW-DF2": [-0.24, 0.15, 11.1, 11.3, 11.5], "r²SCAN+rVV10": [-0.08, 0.14, 11.2, 11.4, 11.6], "optB88-vdW": [-0.37, 0.16, 10.9, 11.2, 11.4], "RPBE": [-0.06, 0.19, 10.6, 11.0, 11.2], "bonds_at_the_saddle": "Si–I 2.93 Å", "log10_prefactor": 12.6}, {"step": "SiH2I2* → SiH2I2(g)", "rev-vdW-DF2": [1.87, 1.87, -2.1, 1.3, 3.6], "r²SCAN+rVV10": [1.96, 1.96, -3.1, 0.4, 2.9], "optB88-vdW": [1.75, 1.75, -0.8, 2.4, 4.5], "RPBE": [0.91, 0.91, 8.2, 9.8, 10.8], "log10_prefactor": 17.7}], "(Cp)*": [{"step": "(Cp)* → cyclo[CCHCHCHCH]* + H*", "values": "as above"}]}, "the_precursor_alone": {"about": "One dose and purge of the precursor on the clean face at 400 °C, in rev-vdW-DF2's simulation.", "gases_given_off_less_taken_up_per_nm2": {"H2(g)": 6.4, "MoH2Cp2(g)": -1.6, "C2H2(g)": 0.082, "CpH(g)": 0.037}, "left_on_each_nm2": {"C2*": 3.9, "Mo(cyclo[CCHCHCHCH])*": 1.6}, "one_of_its_routes": "MoH2Cp2(g) → Mo(cyclo[CCHCHCHCH])* + 4 H2(g) + 5/2 C2*", "steps": [{"step": "MoH2Cp2(g) → MoH2Cp2*", "values": "as above"}, {"step": "MoH2Cp2* → MoH2(Cp)* + (Cp)*", "values": "as above"}, {"step": "MoH2(Cp)* → MoH(Cp)* + H*", "values": "as above"}, {"step": "MoH(Cp)* → Mo(Cp)* + H*", "values": "as above"}, {"step": "Mo(Cp)* → Mo(cyclo[CCHCHCHCH])* + H*", "values": "as above"}, {"step": "(Cp)* → cyclo[CCHCHCHCH]* + H*", "values": "as above"}, {"step": "cyclo[CCHCHCHCH]* → cyclo[CCCHCHCH]* + H*", "values": "as above"}, {"step": "cyclo[CCCHCHCH]* → CCHCHCHC*", "values": "as above"}, {"step": "CCHCHCHC* → CHCHC* + CHC*", "values": "as above"}, {"step": "CHCHC* → CHC* + CH*", "values": "as above"}, {"step": "CHC* → C2* + H*", "times": "2", "values": "as above"}, {"step": "CH* → C* + H*", "values": "as above"}, {"step": "2 C* → C2*", "times": "1/2", "values": "as above"}, {"step": "2 H* → H2*", "times": "4", "values": "as above"}, {"step": "H2* → H2(g)", "times": "4", "values": "as above"}]}, "by_thermodynamics": {"about": "Each reactant's most favourable overall reaction by itself or with the film, whatever its rate, among the calculated solids and this network's gases, by rev-vdW-DF2's free energy at 300 °C.", "MoH2Cp2": {"reaction": "57/4 Mo3Si(s) + MoH2Cp2(g) → 19/4 Mo5Si3(s) + 10 Mo2C(s) + 6 H2(g)", "electronic energy, and free energy at 200, 300 and 400 °C with each gas at 1 bar, in eV": {"rev-vdW-DF2": [-3.91, -8.16, -8.78, -9.41], "r²SCAN+rVV10": [-2.19, -6.44, -7.05, -7.68], "optB88-vdW": [-3.9, -8.15, -8.76, -9.39], "RPBE": [-1.16, -5.41, -6.03, -6.66]}, "agreement": "The functionals agree on the sign at 300 °C, where they differ by up to 2.75 eV, or 36% of its mean size."}, "SiH2I2": {"reaction": "2 Mo3Si(s) + SiH2I2(g) → Mo5Si3(s) + MoI2(s) + H2(g)", "electronic energy, and free energy at 200, 300 and 400 °C with each gas at 1 bar, in eV": {"rev-vdW-DF2": [-1.28, -0.95, -0.88, -0.82], "r²SCAN+rVV10": [-1.36, -1.03, -0.96, -0.9], "optB88-vdW": [-1.31, -0.98, -0.91, -0.85], "RPBE": [-0.46, -0.13, -0.06, 0.0]}, "agreement": "The functionals agree on the sign at 300 °C, where they differ by up to 0.90 eV, or 128% of its mean size."}}, "decomposition_in_the_gas": {"method": "Single points in Gaussian bases in our DFT code, on PBE0-D3(BJ) structures, for the single steps that a search with the learned potential OrbMol-v2 found likeliest. Saddles have transition-state theory's rates, and bonds that break without one a ceiling, from rejoining at every collision. The rates are for 10 Pa of the vapour in 100 Pa of N2, and are forward ones alone, so less is lost where the products rejoin. Surfaces, chains and routes of several steps aren't counted, and can be far faster. Against 5 measured rates of silanes' and aluminium alkyls' eliminations at high pressure, the rates were off by a mean factor of 18.1 in ωB97M-V, 19.8 in PBE0-D3(BJ) and 86.0 in r²SCAN-D4. As free-energy barriers, in ωB97M-V, 8 differences between them of over 0.2 eV (0.68 on average) were 29% off, and 100% had the right sign. So ωB97M-V missed our pass mark (tenfold, with differences under 50% off and 85% right in sign). No transition metal's rate was checked, nor the slowing at low pressure. These rates aren't in the simulation.", "MoH2Cp2": {"fastest_at_400_°C": "MoH2Cp2 → MoCp2 + H2", "doubts": ["Some of these results are doubtful; see the notes after them."], "log10 of a ceiling on the calculated channels' forward rate per second at 200, 300 and 400 °C": {"ωB97M-V": [-1.3, 1.6, 3.7], "PBE0-D3(BJ)": [-1.9, 1.2, 3.3], "r²SCAN-D4": [-2.4, 0.8, 3.0], "ωB97M(2)": [-4.0, -0.6, 1.8]}, "notes_on_the_results": {"doubts": ["The fastest channel, MoH2Cp2 → MoCp2 + H2, needs a change of spin, so its real rate may be lower by many powers of ten.", "CCSD(T)'s barrier of MoH2Cp2 → MoCp2 + H2 isn't given, as its restricted orbitals can't hold opposed spins."]}}, "SiH2I2": {"fastest_at_400_°C": "SiH2I2 → SiHI + HI", "log10 of the calculated channels' forward rate per second at 200, 300 and 400 °C": {"ωB97M-V": [-13.2, -8.7, -5.7], "PBE0-D3(BJ)": [-14.2, -9.5, -6.2], "r²SCAN-D4": [-14.1, -9.3, -6.1], "ωB97M(2)": [-13.8, -9.3, -6.1], "CCSD(T)": [-13.5, -9.0, -5.8]}}}}, "simulated_growth": {"about": "Simulated every 25 °C. Growth is the metal's atoms a nm² in the last cycle, and counts from 0.15. It's unlimited, as in chemical vapour deposition, if it's over 30 or if a dose of the precursor by itself still deposits over a quarter as much after 200 to 1,900 s of it, on the shared steps, which lack any traps or routes that this cycle's add. That deposit may then still be changing, by tenfold or more. What one reactant deposits otherwise is named at about that share, and etching is a net loss of the metal. Such rates assume an endless supply of gas. Self-limited growth needn't be saturated, since the cycle may clear the residues that stop a reactant by itself. A window is where growth is self-limited, the metal's share of the deposit is within 9 at.% of the film's, the precursor doesn't go on depositing with its residues, and no foreign solid is named. One is named only if it's favoured at the end of every dose (in unlimited growth, of the precursor's), among the elements and the incomplete set of compounds, nearly all binary, that were calculated. The face also has to hold over one atom a nm² of each of its foreign elements, even if only in whole ligands, so a solid may be favoured within a window too. Of several, the one that gains most for each of its atoms is named, though another may be more stable. All four functionals put every checked deposition from a halide, a carbonyl or RuO4 too far uphill, by about half of its enthalpy's mean size, so a lack of growth, or etching, may be false even where they agree.", "doubt": "Any metal from the precursor by itself grows at this compound face's rates, though it would soon cover the face, so such growth may be false. The precursor's carbon has no sink in the model's main runs, so any that stays shuts the face, and limits the growth by assumption. A lack of deposition by the precursor alone, or a window's upper end, is therefore no sign that it's stable. In the other limit, if its carbon can also become graphite with no barrier, which may be too easy, the precursor alone first goes on depositing at 500 °C in rev-vdW-DF2. Only bare C atoms and chains become graphite, so any other fragments can jam the face, and delay that by over 100 K. ", "rev-vdW-DF2": {"outcomes": {"50 to 75 °C": "no growth of Mo3Si", "100 to 125 °C": "no growth of Mo3Si, with solid SiC favoured", "150 to 350 °C": "no growth of Mo3Si, with solid C favoured", "375 °C": "no growth of Mo3Si, with solid SiC favoured", "400 to 475 °C": "no growth of Mo3Si, with solid C favoured", "500 °C": "self-limited growth, off the film's composition, with solid C favoured", "525 °C": "self-limited growth, off the film's composition, with solid SiC favoured", "550 to 650 °C": "no growth of Mo3Si, with solid C favoured"}, "°C": [100, 150, 200, 250, 300, 350, 400], "Mo in a cycle": [0, 0, 0, 0, 0, 0, 0], "Si in a cycle": [0, 0, 0, 0, 0, 0, 0.0052], "Mo from the precursor alone, with no sink for its carbon": [0, 0, 0, 0, 0, 0, 0], "Mo from the precursor alone, if its residues can form solids, and its carbon graphite, with no barrier": [0, 0, 0, 0, 0, 0, 0], "C left in broken ligands by its first dose": [6.8, 6.7, 7.8, 9.1, 13, 17, 16], "at_400_°C_where_the_cycles_give_no_growth": {"left_on_each_nm2": {"Si*": 16, "Mo(cyclo[CCHCHCHCH])*": 3.6}, "most_limiting_step": "Mo(cyclo[CCHCHCHCH])* → Mo* + cyclo[CCHCHCHCH]*, in the dose and purge of SiH2I2. Its barrier on the bare face is 2.49 eV. Made ten times faster both ways, it raises the growth a few cycles later from 0.0026 to 0.025, the most of 21 tried that pile up no residue. Over the last 20 of 200 more cycles the mean growth is 0.024 with that haste, and 0.0026 without. It makes a bare adatom, which real growth may not need."}}, "r²SCAN+rVV10": {"outcomes": {"50 to 75 °C": "no growth of Mo3Si", "100 to 225 °C": "no growth of Mo3Si, with solid SiC favoured", "250 °C": "no growth of Mo3Si, with solid C favoured", "275 to 650 °C": "no growth of Mo3Si, with solid SiC favoured"}, "°C": [100, 150, 200, 250, 300, 350, 400], "Mo in a cycle": [0, 0, 0, 0, 0, 0, 0], "Si in a cycle": [0, 0, 0, 0, 0, 0, 0], "Mo from the precursor alone, with no sink for its carbon": [0, 0, 0, 0, 0, 0, 0], "Mo from the precursor alone, if its residues can form solids, and its carbon graphite, with no barrier": [0, 0, 0, 0, 0, 0, 0], "still_changing_in_the_last_cycle": "500 to 525 °C", "C left in broken ligands by its first dose": [8.8, 8.6, 8.8, 9.4, 11, 16, 17], "at_400_°C_where_the_cycles_give_no_growth": {"left_on_each_nm2": {"Si*": 16, "Mo(cyclo[CCHCHCHCH])*": 2.9, "C2*": 1.9}, "most_limiting_step": "The face is still slowly filling with C, of which the doses remove less than they bring."}}, "optB88-vdW": {"outcomes": {"50 to 75 °C": "no growth of Mo3Si", "100 to 425 °C": "no growth of Mo3Si, with solid SiC favoured", "450 to 600 °C": "self-limited growth, off the film's composition, with solid SiC favoured", "625 to 650 °C": "self-limited growth, off the film's composition, with solid SiC favoured; the precursor by itself deposits more if its residues can form MoC"}, "°C": [100, 150, 200, 250, 300, 350, 400], "Mo in a cycle": [0, 0, 0, 0, 0, 0, 0.014], "Si in a cycle": [0, 0, 0, 0, 0, 0, 0.028], "Mo from the precursor alone, with no sink for its carbon": [0, 0, 0, 0, 0, 0, 0], "Mo from the precursor alone, if its residues can form solids, and its carbon graphite, with no barrier": [0, 0, 0, 0, 0, 0, 0], "C left in broken ligands by its first dose": [2.3, 2.7, 3.6, 5.6, 8.5, 15, 16], "at_400_°C_where_the_cycles_give_no_growth": {"left_on_each_nm2": {"Si*": 14, "Mo(cyclo[CCHCHCHCH])*": 3.5}, "most_limiting_step": "Mo(cyclo[CCHCHCHCH])* → Mo* + cyclo[CCHCHCHCH]*, in the dose and purge of SiH2I2. Its barrier on the bare face is 2.39 eV. Made ten times faster both ways, it raises the growth a few cycles later from 0.014 to 0.12, the most of 32 tried that pile up no residue. Over the last 20 of 200 more cycles the mean growth is 0.12 with that haste, and 0.014 without. It makes a bare adatom, which real growth may not need."}}, "RPBE": {"outcomes": {"50 to 100 °C": "no growth of Mo3Si", "125 to 150 °C": "no growth of Mo3Si, with solid SiC favoured", "175 to 650 °C": "no growth of Mo3Si, with solid C favoured"}, "°C": [100, 150, 200, 250, 300, 350, 400], "Mo in a cycle": [0, 0, 0, 0, 0, 0, 0], "Si in a cycle": [0, 0, 0, 0, 0, 0, 0.0066], "Mo from the precursor alone, with no sink for its carbon": [0, 0, 0, 0, 0, 0, 0], "Mo from the precursor alone, if its residues can form solids, and its carbon graphite, with no barrier": [0, 0, 0, 0, 0, 0, 0], "C left in broken ligands by its first dose": [0, 0.01, 0.021, 0.037, 0.063, 0.12, 0.27], "at_400_°C_where_the_cycles_give_no_growth": {"left_on_each_nm2": {"Si*": 9.0, "Mo(cyclo[CCHCHCHCH])*": 1.3, "Mo(Cp)*": 0.073}, "most_limiting_step": "Mo(cyclo[CCHCHCHCH])* → Mo* + cyclo[CCHCHCHCH]*, in the dose and purge of SiH2I2. Its barrier on the bare face is 2.42 eV. Made ten times faster both ways, it raises the growth a few cycles later from 0.0035 to 0.029, the most of 1 tried that pile up no residue. Over the last 20 of 200 more cycles the mean growth is 0.016 with that haste, and 0.0053 without. It makes a bare adatom, which real growth may not need."}}, "rev-vdW-DF2, if every adsorbate crowds every other": {"50 to 150 °C": "no growth of Mo3Si", "175 to 450 °C": "no growth of Mo3Si, with solid SiC favoured", "475 to 550 °C": "no growth of Mo3Si", "575 to 625 °C": "no growth of Mo3Si; the precursor by itself deposits more if its residues can form MoC", "650 °C": "no growth of Mo3Si"}, "rev-vdW-DF2, if a metal atom can join or leave the film with one halogen, as at a kink": {"50 to 75 °C": "no growth of Mo3Si", "100 to 125 °C": "no growth of Mo3Si, with solid SiC favoured", "150 to 350 °C": "no growth of Mo3Si, with solid C favoured", "375 °C": "no growth of Mo3Si, with solid SiC favoured", "400 to 475 °C": "no growth of Mo3Si, with solid C favoured", "500 °C": "self-limited growth, off the film's composition, with solid C favoured", "525 °C": "self-limited growth, off the film's composition, with solid SiC favoured", "550 to 650 °C": "no growth of Mo3Si, with solid C favoured"}}, "one_simulated_cycle": {"about": "Cycle 69 of rev-vdW-DF2's simulation at 500 °C, on each nm². Only the largest amounts are given.", "doses": [{"dose": "MoH2Cp2", "gases_given_off_less_taken_up": {"H2(g)": 1.3, "MoH2Cp2(g)": -0.29, "C2H2(g)": 0.051}, "left_after_its_purge": {"Si*": 14, "C2*": 3.7, "Mo(cyclo[CCHCHCHCH])*": 1.7}, "change_in_solids": {"MoSi2(s)": 0.099}}, {"dose": "SiH2I2", "gases_given_off_less_taken_up": {"SiH2I2(g)": -740, "SiI2(g)": 740, "H2(g)": 740, "C2H2(g)": 1.4, "I(g)": 0.63, "I2(g)": 0.26, "HI(g)": 0.017}, "left_after_its_purge": {"Si*": 15, "C2*": 2.8, "Mo(cyclo[CCHCHCHCH])*": 1.5, "C*": 0.053}, "change_in_solids": {"MoSi2(s)": 0.19}}]}, "simulated_window_up_to_400_°C": {"rev-vdW-DF2": "none", "r²SCAN+rVV10": "none", "optB88-vdW": "none", "RPBE": "none", "agreement": "No functional has one.", "rev-vdW-DF2, if every adsorbate crowds every other": "none", "rev-vdW-DF2, if a metal atom can join or leave the film with one halogen, as at a kink": "none"}}